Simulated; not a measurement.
{"formula": "CaPbGeCl6", "space_group": "P4_2nm", "property": "orbital make-up of the electronic states", "method": {"name": "r²SCAN+rVV10, with Löwdin's projections of the states", "program": "our DFT code", "known_error": "In our tests on 61 crystals, our DFT code and VASP agreed within 0.05 eV on a centre and 1 point on a share nine times in ten, but another choice of orbitals often changes a share by 10 to 60% of itself, and typically moves a centre by 0.1 eV, or by 0.3 for an early metal's d and 0.7 for a metal's p."}, "notes": ["Our DFT code projects the states on free atoms' orbitals, made orthogonal by Löwdin's method, and our own script averages over energy, so counts and shares are approximate.", "A shell's centre is the mean energy of the middle 80% of its filled states, over all its element's atoms, and its marks are the means around their 10% and 90% points. Its count includes its share of the bonds, so a formally empty shell has one too.", "Energies are from the valence-band top, and states are counted down to −17 eV. A shell may have gaps between its marks, so its centre is a mean and needn't be a level. Weight in a distant band can pull a mark far out, and the centre too.", "The shares of the highest filled and the lowest empty state are means over any states that are degenerate with them. Those within 0.3 eV can differ, since a flatter band nearby can outweigh that state.", "The rest of the states lies in shells that aren't named, such as most elements' outer s, or in no orbital, as between the atoms. Most metals' empty p shells aren't projected on, so their neighbours' counts and shares take in part of that weight.", "The empty d shell of Ca is projected on for the shares, and not for the counts.", "The d shell of Ca is wide enough to take in part of the neighbours' states, so its weight in the filled states can be too high.", "These states are calculated without spin–orbit coupling, which would split Pb 6p.", "The remaining notes are on the crystal's structure and ground state.", "Without spin–orbit coupling, the gap in r²SCAN+rVV10 of a halide of Tl or Pb is typically about 10% too narrow.", "With spin–orbit coupling a gap in r²SCAN+rVV10 is usually too narrow, so it needn't be nearer the real one than the gap without."], "structure": {"cell": {"a": 6.45, "c": 12.49}, "sites": [["Ca", "2a", 0, 0, 0], ["Pb", "2a", 0, 0, 0.333], ["Ge", "2a", 0, 0, 0.6671], ["Cl", "4c", 0.1863, 0.1863, 0.828], ["Cl", "4c", 0.2024, 0.2024, 0.5096], ["Cl", "4c", 0.2072, 0.2072, 0.1591]], "relaxed_in": "r²SCAN+rVV10", "starting_structure": "a calculated one from the Alexandria database"}, "values": {"filled_shells": {"Pb 6s": {"electrons_per_atom": 2.0, "centre_eV": -6.36, "lower_mark_eV": -8.4, "upper_mark_eV": -1.0}, "Pb 6p": {"electrons_per_atom": 1.2, "centre_eV": null, "lower_mark_eV": null, "upper_mark_eV": -2.4}, "Ge 4s": {"electrons_per_atom": 2.0, "centre_eV": -5.7, "lower_mark_eV": -9.2, "upper_mark_eV": -0.4}, "Ge 4p": {"electrons_per_atom": 1.4, "centre_eV": null, "lower_mark_eV": null, "upper_mark_eV": -2.9}, "Cl 3p": {"electrons_per_atom": 5.5, "centre_eV": -2.46, "lower_mark_eV": -4.0, "upper_mark_eV": -1.3}}, "shares_within_0.3_eV_of_the_valence_band_top_percent": {"Cl 3p": 67, "Ge 4s": 22, "Pb 6s": 7, "Ca 3d": 1, "Pb 6p": 1, "the rest": 2}, "shares_within_0.3_eV_of_the_conduction_band_bottom_percent": {"Ge 4p": 40, "Pb 6p": 33, "Cl 3p": 10, "Ca 3d": 4, "the rest": 14}, "shares_of_the_highest_filled_state_percent": {"Cl 3p": 68, "Ge 4s": 20, "Pb 6s": 10, "the rest": 1}, "shares_of_the_lowest_empty_state_percent": {"Ge 4p": 40, "Pb 6p": 32, "Cl 3p": 8, "Ca 3d": 5, "the rest": 15}}, "ground_state": {"method": "r²SCAN+rVV10", "program": "our DFT code", "energy_above_hull_meV_per_atom": 71, "magnetic_order": "none"}, "notes_on_the_results": {"notes": ["Part of Pb 6p lies far down, among the s bands, which pull its lower mark down to −14.8 eV, and can pull its centre too, which comes out at −5.11 eV, so neither is given as a value.", "Part of Ge 4p lies far down, among the s bands, which pull its lower mark down to −14.7 eV, and can pull its centre too, which comes out at −5.22 eV, so neither is given as a value."]}, "run_times": {"this_property": ["Our DFT code, r²SCAN+rVV10 single point with density of states, 2 runs (18 atoms, 48 k-points, 405-point k-mesh for the density of states): 24 to 25 s each on 16 vCPUs (AMD EPYC).", "Of these, the runs added for the analysis of the shells (methods run: r²SCAN+rVV10) used 6.4 vCPU-minutes.", "Of these, the runs added for the analysis of the band edges (methods run: r²SCAN+rVV10) used 6.7 vCPU-minutes.", "A calculation may also rest on runs that weren't added for it."]}}